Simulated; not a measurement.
{"formula": "V", "space_group": "Im-3m", "property": "optical response and colour of a metal", "method": {"name": "r²SCAN", "program": "dft", "known_error": "In our tests on 21 metals, its reflectance near 633 nm missed the measured one by 4 percentage points in the median, but by 19 to 28 in copper, TiN and AuAl₂, and in an earlier test by 38 in VN."}, "notes": ["The spectrum is that of independent particles, without local fields or spin–orbit coupling. The free electrons' damping isn't calculated, but taken as 0.1 eV. The transitions between bands are smeared by 0.1 eV, and their lifetimes, which would smooth peaks and dips, are left out.", "A reflectance is a flat surface's at normal incidence, and the colour is that of its mirror reflection in daylight. They and ε are means over polarisations. The film is free-standing and has that mean ε, and the sunlight is AM1.5G. The sphere is far smaller than the wavelength, and a value for a range is a mean over photon energy. The dip is the lowest clear local minimum from 390 to 750 nm, and its place is only rough.", "The lowest plasmon is taken as the first energy at which ε₁ rises through zero with an ε₂ under 2, or under 5 if that zero is sharp. The strongest peak of energy loss can lie far higher."], "structure": {"cell": {"a": 2.982}, "sites": [["V", "2a", 0, 0, 0]], "relaxed_in": "r²SCAN", "starting_structure": "a calculated one from the Open Quantum Materials Database"}, "values": {"unscreened_plasma_energy_of_free_electrons_eV": 8.19, "lowest_plasmon_eV": 6.89, "interband_onset_eV": null, "reflectance_percent": {"450 nm": 50, "550 nm": 53, "633 nm": 49, "650 nm": 49}, "permittivity_at_633_nm": {"ε1": 7.0, "ε2": 20}, "dip_in_reflectance": {"wavelength_nm": 740, "reflectance_percent": 45}, "interband_ε2": {"0.5 eV": 5.6, "0.75 eV": 7.3, "1 eV": 9.0, "1.25 eV": 8.8, "1.5 eV": 9.8, "2 eV": 20, "3 eV": 22, "5 eV": 7.1}, "colour_CIELAB": {"L*": 78, "a*": -4, "b*": 2, "C*": 4}, "sunlight_absorbed_by_an_opaque_piece_percent": 37, "daylight_through_a_10_nm_film_percent": 19, "absorption_of_a_small_sphere_in_water_um2_per_um3": {"400 to 700 nm": 10, "700 to 1350 nm": 6.9}, "mean_interband_ε2_from_800_to_2500_nm": 8.2}, "measured": ["Measured: plasma energy 4.9 eV (295 K, Drude fit).", "Measured: plasma energy 5.29 eV (from infrared Drude fit, optical)."], "ground_state": {"method": "r²SCAN", "program": "dft", "energy_above_hull_meV_per_atom": 0, "magnetic_order": "none"}, "notes_on_the_results": {"notes": ["The mean ε₁ first rises through zero at 1.60 eV, but with an ε₂ of 13 that is too damped to count as a plasmon. The lowest zero that is sharp, or has little loss, is the plasmon at 6.89 eV.", "Up to 8 eV, the mean ε₂ of the transitions between bands has local peaks of 24 at 2.3 eV, 35 at 3.6 eV and 8.6 at 7.2 eV. It is already over 1 at 0.3 eV, the lowest energy that is looked at, so no onset is given. A clear window, in which it stays under 1 just above the plasmon, is looked for only where the plasmon lies under 5 eV.", "Between 0.5 and 5 eV, a small sphere of it in water absorbs with its most prominent peak at 1.52 eV, where its cross-section for each volume is 14 μm² per μm³ and ε is −3.5 + 12i. By 5 eV that cross-section has risen further, to 28. The sphere's plasmon needs ε₁ near −3.5 and a small ε₂.", "The remaining notes are on the crystal's structure and ground state.", "The crystal's relaxation began in space group R-3m with 1 atom in the primitive cell, and ended within 0.03 Å of the higher symmetry of space group Im-3m."]}, "run_times": {"this_property": ["r²SCAN single point with independent-particle optics (1 atom, 17×17×17 k-mesh, 18 bands, k·p interpolation between the k-points): 12 s on 4 vCPUs (AMD EPYC)."]}}